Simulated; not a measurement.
{"formula": "YRhBi2", "space_group": "I4/mmm", "property": "optical response and colour of a metal", "method": {"name": "r²SCAN+rVV10", "program": "dft", "known_error": "In our tests on 21 metals, its reflectance near 633 nm missed the measured one by 4 percentage points in the median, but by 19 to 28 in copper, TiN and AuAl₂, and in an earlier test by 38 in VN."}, "notes": ["The spectrum is that of independent particles, without local fields or spin–orbit coupling. The free electrons' damping isn't calculated, but taken as 0.1 eV. The transitions between bands are smeared by 0.1 eV, and their lifetimes, which would smooth peaks and dips, are left out.", "A reflectance is a flat surface's at normal incidence, and the colour is that of its mirror reflection in daylight. They and ε are means over polarisations. The film is free-standing and has that mean ε, and the sunlight is AM1.5G. The sphere is far smaller than the wavelength, and a value for a range is a mean over photon energy.", "These are the figures of the magnetic order that is given, and can change much with that order. The plasma energy and colour can be far off if the moments are false.", "The lowest plasmon is taken as the first energy at which ε₁ rises through zero with an ε₂ under 2, or under 5 if that zero is sharp. The strongest peak of energy loss can lie far higher. Over 8 eV ε₁ often grazes zero, so the plasmon can be many eV wide, and another zero could have counted. Its energy hasn't been tested against measurement.", "The remaining notes are on the crystal's structure and ground state.", "The magnetic orders were compared without spin–orbit coupling, which is strong on Rh, and can change which is lowest."], "caution": "The crystal's structure or ground state is in some doubt; see the notes after the results.", "structure": {"cell": {"a": 4.54, "c": 19.021}, "sites": [["Y", "4e", 0, 0, 0.1374], ["Rh", "4d", 0, 0.5, 0.25], ["Bi", "4c", 0, 0.5, 0], ["Bi", "4e", 0, 0, 0.3319]], "relaxed_in": "r²SCAN+rVV10", "starting_structure": "a calculated one from the Alexandria database"}, "values": {"unscreened_plasma_energy_of_free_electrons_eV": 4.28, "least_unscreened_plasma_energy_over_polarisations_eV": 3.27, "polarisation_of_plasmon_and_onset": "across c", "lowest_plasmon_eV": 14.32, "interband_onset_eV": null, "reflectance_percent": {"450 nm": 51, "550 nm": 52, "633 nm": 56, "650 nm": 58}, "permittivity_at_633_nm": {"ε1": -4.6, "ε2": 14}, "interband_ε2": {"0.5 eV": 86, "0.75 eV": 56, "1 eV": 40, "1.25 eV": 25, "1.5 eV": 19, "2 eV": 14, "3 eV": 12, "5 eV": 7.0}, "plasmonic_quality_−ε1/ε2_at_633_nm": 0.33, "colour_CIELAB": {"L*": 78, "a*": 1, "b*": 1, "C*": 1}, "sunlight_absorbed_by_an_opaque_piece_percent": 37, "daylight_through_a_10_nm_film_percent": 30, "width_of_hyperbolic_range_eV": 0.0, "absorption_of_a_small_sphere_in_water_um2_per_um3": {"400 to 700 nm": 18, "700 to 1350 nm": 5.1}, "mean_interband_ε2_from_800_to_2500_nm": 41}, "ground_state": {"method": "r²SCAN+rVV10", "program": "dft", "energy_above_hull_meV_per_atom": 78, "magnetic_order": "ferromagnetic"}, "notes_on_the_results": {"notes": ["The free electrons' plasma energy is 4.28 eV (4.7 across c and 3.3 along c). The plasmon is given for light polarised across c, where the crystal conducts best. With the transitions between bands, the lowest plasmon lies at 14.32 eV, where that polarisation's ε₁ rises through zero and ε₂, with the free electrons' part, is 0.79.", "For light polarised across c, the ε₂ of the transitions between bands is already over 1 at 0.3 eV, the lowest energy that is looked at, so no onset is given. A clear window, in which it stays under 1 just above the plasmon, is looked for only where the plasmon lies under 5 eV.", "At 633 nm, by axis, ε is −7.7 + 14i across c and 1.7 + 13i along c. Depending on the polarisation, it reflects 61% across c and 45% along c, a contrast of 17 points by the unrounded values.", "The absorption of a small sphere of it in water has no strong, clear peak between 0.5 and 5 eV, but rises to 73 μm² per μm³ by 5 eV. The sphere's plasmon needs ε₁ near −3.5 and a small ε₂.", "From 1.46 eV to 4.13 eV, ε₁ is negative for one polarisation and positive for another. But to count as hyperbolic it has to be larger in size than ε₂ in both, and no such range is 0.05 eV wide. Within that stretch it comes nearest at 2.40 eV, where ε is −5.9 + 14i across c and 6.9 + 14i along c.", "The remaining notes are on the crystal's structure and ground state.", "DFT often gives a metal weak moments that the real one lacks, so this one's may not be real."]}, "run_times": {"this_property": ["r²SCAN+rVV10 single point with independent-particle optics (8 atoms, 512 k-points, 135 bands, k·p interpolation between the k-points, spin-polarised): 2.2 min on 16 vCPUs (Intel Xeon)."]}}